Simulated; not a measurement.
{"formula": "BaMg2Au3", "space_group": "Cmcm", "property": "electric field gradients and quadrupole couplings", "method": {"name": "r²SCAN", "program": "dft", "known_error": "These runs use's own PAW data, which differ from the ground state's."}, "notes": ["The gradients are for atoms at rest. Vzz is the tensor's principal value of largest size. A coupling is the size of eQVzz/h, for the isotope's tabulated quadrupole moment Q (Stone, IAEA, INDC(NDS)-0833, 2021). A site's number counts its element's sites in the structure's order.", "Spin–orbit coupling is left out, which can move the gradients at and beside Au. In our tests it moved some heavy elements' by next to nothing, and Bi's in Bi₂Se₃ by over half."], "caution": "Some of these results are doubtful; see the notes after them.", "structure": {"cell": {"a": 11.161, "b": 8.724, "c": 5.926}, "sites": [["Ba", "4c", 0, 0.1849, 0.25], ["Mg", "8e", 0.298, 0, 0], ["Au", "4c", 0, 0.5755, 0.25], ["Au", "8g", 0.188, 0.7851, 0.25]], "relaxed_in": "r²SCAN", "starting_structure": "a calculated one from the Alexandria database"}, "values": {"sites": {"Ba": {"Vzz_1e21_V_per_m2": 4.54, "asymmetry": 0.5, "isotope": "137Ba", "quadrupole_coupling_size_MHz": 25.9, "highest_NQR_line_MHz": 13.5}, "Mg": {"Vzz_1e21_V_per_m2": -0.81, "asymmetry": 0.27, "isotope": "25Mg", "quadrupole_coupling_size_MHz": 3.87, "highest_NQR_line_MHz": 1.15}, "Au1": {"Vzz_1e21_V_per_m2": -17.7, "asymmetry": 0.16, "Vzz_axis": "along a", "isotope": "197Au", "quadrupole_coupling_size_MHz": 234, "highest_NQR_line_MHz": 117}, "Au2": {"Vzz_1e21_V_per_m2": -20.7, "asymmetry": 0.57, "Vzz_axis": "at 34° to its shortest bond (to Mg)", "isotope": "197Au", "quadrupole_coupling_size_MHz": 273, "highest_NQR_line_MHz": 144}}}, "ground_state": {"method": "r²SCAN", "program": "dft", "energy_above_hull_meV_per_atom": 23, "magnetic_order": "none"}, "notes_on_the_results": {"notes": ["By Löwdin's projections in the DFT code, Au1's d orbitals hold 9.79 electrons, and dxy + dx²−y² − (dxz + dyz)/2 − dz² is +0.01, with z along the axis of Vzz; Au2's d orbitals hold 9.80 electrons, and dxy + dx²−y² − (dxz + dyz)/2 − dz² is +0.02, with z along the axis of Vzz. These counts move charge from anions to cations, so they compare only between sites with like neighbours, and to about 0.03 electron. A positive imbalance makes Vzz more positive, but uneven p orbitals, which aren't counted, often outweigh it.", "The gradient at Au1 and Au2 is less sure than the known error says. Those of linear gold(I) were 11 to 38% too small, and those of square-planar gold(III) up to 1.9 mm/s off, most of all where the measured one is near zero.", "At Ba and Mg, a coarser mesh of k-points may change the gradient by up to a quarter, or by 0.04 × 10²¹ V/m² where it is small."]}, "run_times": {"this_property": ["r²SCAN single point with electric field gradients (12 atoms, 648 k-points): 85 s on 4 vCPUs (Intel Xeon).", "r²SCAN single point with electric field gradients on a coarser k-mesh as a check (12 atoms, 288 k-points): 24 s on 4 vCPUs (Intel Xeon).", "r²SCAN single point (12 atoms, 288 k-points): 40 s on 4 vCPUs (AMD EPYC).", "Together these used 9.9 vCPU-minutes."]}}